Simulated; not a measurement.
{"formula": "KRuF6", "space_group": "R-3m", "property": "magnetic ground state among collinear orders", "method": {"name": "r²SCAN", "program": "dft", "known_error": "On insulators without a U in our tests, it told rightly whether a magnet has a net moment or is an antiferromagnet in 124 of 135, missed measured ordered moments by 0.4 μB on average, and gave an order to 9 of 22 that really have none. Its competing phases and elements may have used any of our builds. Put on one zero, their energies agreed within 0.13 meV per atom in nine of ten, but about one magnetic run in fifty ended in another state."}, "notes": ["The moments are spins alone, and a site's is that within a sphere whose radius is about 0.4 of its atom's shortest bond. That holds only a third to three quarters of a 4d or 5d ion's spin."], "caution": "Some of these results are doubtful; see the notes after them.", "structure": {"cell": {"a": 7.518, "c": 7.301}, "sites": [["K", "3a", 0, 0, 0], ["Ru", "3b", 0, 0, 0.5], ["F", "18h", 0.1156, 0.8844, 0.6515]], "relaxed_in": "r²SCAN", "starting_structure": "a calculated one from the Alexandria database"}, "values": {"magnetic_order": "antiferromagnetic", "kind_of_order_is_decided_in_this_method": true, "net_moment_μB_per_formula_unit": 0.0, "site_moments_μB": {"Ru": [1.62, -1.62], "F": [0.12, -0.12]}, "list_of_orders": [{"order": "the ground state's order (spins opposed in all of the Ru–Ru pairs at 4.98 Å)", "energy_meV_per_magnetic_atom": -2.8}, {"order": "spins opposed in 2/3 of the Ru–Ru pairs at 4.98 Å", "energy_meV_per_magnetic_atom": -1.8}, {"order": "spins opposed in half of the Ru–Ru pairs at 4.98 Å", "energy_meV_per_magnetic_atom": -1.4}, {"order": "spins opposed in 1/3 of the Ru–Ru pairs at 4.98 Å", "energy_meV_per_magnetic_atom": -0.9}, {"order": "parallel spins", "energy_meV_per_magnetic_atom": 0}]}, "ground_state": {"method": "r²SCAN", "program": "dft", "energy_above_hull_meV_per_atom": 0}, "notes_on_the_results": {"notes": ["By their coarse meshes of k-points, the list's energies can be several meV off.", "The crystal's relaxation began in space group C2/m with 8 atoms in the primitive cell, and ended within 0.03 Å of the higher symmetry of space group R-3m.", "Spins are opposed in all of the Ru–Ru pairs at 4.98 Å and in none at 6.52 Å. The spins form alternating (001) layers, 2.4 Å apart.", "This is the lowest state found from ten collinear starts. The list's distances and energies, per Ru, are from rougher runs with fewer k-points, on the structure relaxed from parallel spins. With the two compared states relaxed and with the full k-points, this state lies 2.8 meV per Ru below parallel spins. The list leaves out the state without moments, which lies at +1622.", "Without a U, the gap in r²SCAN of a compound with moments on an open d shell can be several times too narrow.", "The ground state leaves out spin–orbit coupling, which is strong on Ru, and can change or remove the moments, and with them the order and any gap."]}}